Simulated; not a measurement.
{"formula": "Li2CaCeTe4", "space_group": "P2/m", "property": "band gap", "method": {"name": "HSE06, without phonons or spin–orbit coupling, but for the values that name the coupling", "program": "dft", "known_error": "In our three tests on gaps that end in an empty f level, HSE06 without spin–orbit coupling lay 0 to 1.1 eV above the measured optical gap."}, "notes": ["HSE06's band edges were sought on its k-mesh, at points where the ground state's bands lie at or near their edges, and where its own levels pointed to a narrower gap. So a place that symmetry doesn't fix is usually taken from those bands, and is only rough.", "The change that spin–orbit coupling makes to the gap is from HSE06 made self-consistent with it.", "Coordinates of k are in the reciprocal axes of the conventional cell.", "The remaining notes are on the crystal's structure and ground state.", "r²SCAN leaves the 4f electron of trivalent Ce at the Fermi level, which can make an insulator a metal. A partly filled 4f shell has several states in r²SCAN, and a calculation can end in one that is up to 0.1 eV per atom above the lowest."], "caution": "The crystal's structure or ground state is in some doubt; see the notes after the results.", "structure": {"cell": {"a": 7.393, "b": 4.424, "c": 7.577, "beta": 109.61}, "sites": [["Li", "1a", 0, 0, 0], ["Li", "1f", 0, 0.5, 0.5], ["Ca", "1e", 0.5, 0.5, 0], ["Ce", "1g", 0.5, 0, 0.5], ["Te", "2m", 0.2428, 0, 0.7405], ["Te", "2n", 0.2414, 0.5, 0.2539]], "relaxed_in": "r²SCAN+rVV10", "starting_structure": "a calculated one from the Alexandria database"}, "values": {"band_gap_eV": 1.07, "gap_type": "indirect", "valence_top_at": "near k = (0.09, 0.07, −0.15)", "conduction_bottom_at": "zone-boundary point k = (0, 0.5, 0.5)", "least_direct_gap_eV": 1.42, "least_direct_gap_at": "near k = (0, 0.3, 0)", "band_gap_with_spin_orbit_eV": 0.75, "least_direct_gap_with_spin_orbit_eV": 1.25}, "ground_state": {"method": "r²SCAN+rVV10", "program": "dft", "energy_above_hull_meV_per_atom": 91, "band_gap_eV": 0.54, "band_gap_with_spin_orbit_eV": 0.37, "magnetic_order": "none"}, "notes_on_the_results": {"notes": ["The remaining notes are on the crystal's structure and ground state.", "Its Ce comes out tetravalent, with no moment, which is doubtful in a compound without N, O, F or Cl: in our tests Ce was trivalent in all 30 such compounds that had a gap and a measured structure, though most of their formulas ask for that. So the real crystal, if it exists, may have moments on Ce, and then a narrower gap or none, whatever the method's usual error."]}, "run_times": {"this_property": ["HSE06 single point with band energies, 2 runs (8 atoms): 37 s (16 k-points, bands at 2 k-points) and 5.8 min (72 k-points, bands at 7 k-points) on 16 vCPUs (Intel Xeon).", "HSE06+SOC single point with band energies (8 atoms, 16 k-points, bands at 2 k-points): 3.9 min on 16 vCPUs (Intel Xeon).", "Together these used 2.7 vCPU-hours."]}}